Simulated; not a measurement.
{"formula": "NiPt", "space_group": "Cmcm", "property": "magnetocrystalline anisotropy and orbital moments", "method": {"name": "r²SCAN with spin–orbit coupling, in the projected form, by second variation, summed by tetrahedra", "program": "dft", "known_error": "On 20 ferromagnetic metals in our tests, given their measured structures and orders, it had the measured easy direction for 16 and the anisotropy constant within a factor of two for 10, but another order can reverse its sign. r²SCAN has no unique form for spins that can tilt. On 60 random magnets with small cells, in the DFT code but with smearing, older PAW data and coarser k-meshes, the spin–orbit part in its multicollinear form, which we trust less, differed from the projected form's by a median of 21%, and had the other sign for 6. In the projected form, second variation came within 10% of self-consistent runs for 56 of the 58 of those that had both."}, "notes": ["The anisotropy field is 2K/M, the magnetic hardness is √(K/μ₀M²), and the bound on the energy product is for a coercivity as large as that field.", "With so heavy an element, second variation can be a third off a self-consistent result.", "The anisotropy is for 0 K, and includes the dipolar energy. We haven't tested the orbital moments against measurements.", "The remaining notes are on the crystal's structure and ground state.", "r²SCAN can give a metal moments that are too large, or that the real one lacks, and can choose the wrong order."], "caution": "The crystal's structure or ground state is in some doubt; see the notes after the results.", "structure": {"cell": {"a": 2.691, "b": 9.783, "c": 4.042}, "sites": [["Ni", "4c", 0, 0.0722, 0.25], ["Pt", "4c", 0, 0.3323, 0.25]], "relaxed_in": "r²SCAN", "starting_structure": "a calculated one from the Alexandria database"}, "values": {"anisotropy_constant_MJ_per_m3": 0.84, "anisotropy_energy_meV_per_magnetic_atom": 0.14, "easy_axis": "c", "hard_axis": "a", "direction_is_clear_of_the_k_point_error": true, "anisotropy_field_T": 3.4, "magnetic_hardness_parameter": 1.68, "bound_on_the_energy_product_kJ_per_m3": 74, "spin_magnetisation_T": 0.61, "orbital_moments_μB": {"spins along c": {"Ni": 0.035, "Pt": 0.098}, "spins along b": {"Ni": 0.022, "Pt": 0.093}}}, "measured": ["Measured on Ni0.5Pt0.5 (alloy, Fm-3m): saturation moment per atom 0.22 μB (average moment per atom)."], "ground_state": {"method": "r²SCAN", "program": "dft", "energy_above_hull_meV_per_atom": 93, "magnetic_order": "ferromagnetic"}, "notes_on_the_results": {"notes": ["Spin–orbit coupling is added to the collinear state by second variation. In r²SCAN the spin moments within atomic spheres are Ni 1.08, Pt 0.38 μB. The magnetic atoms are taken to be those of Ni.", "The easiest direction is c. Spins along b cost 0.139 meV per magnetic atom more, and along a, the hardest, 3.032. The barrier between the first two is K = 0.84 MJ/m³, to within about 0.26 from the k-points and how they are summed.", "In meV per magnetic atom, the energy along b less that along c is made of +0.137 from spin–orbit coupling in second variation with smearing, −0.002 from removing the smearing and +0.003 from the dipolar fields between the atoms (without a sample's shape). Half the change in each element's spin–orbit energy is Ni +0.330, Pt −0.114. That splits what two elements cause together equally between them, and would add up to the first part if second order were exact. Here the shares add up to +0.216, which is far from it, so they are at best a rough guide to which element causes the anisotropy.", "Orbital moments are means over a site's atoms, projected on orthogonalised (Löwdin) atomic orbitals, in second variation, and positive where parallel to the atom's spin.", "The dipolar part is summed over the spin density of the run without spin–orbit coupling. It leaves out each atom's field on itself, taking an atom to be all the points that lie nearest to it.", "In its projected form, r²SCAN sees the spin density only along the direction that is being tested, so a tilt of the spins away from that direction has no exchange field.", "The finest k-mesh has 20,250 points. The directions' energies are summed on it by tetrahedra, which have no smearing but converge more slowly with the k-mesh. The density, the spin and orbital moments and the elements' shares have a Gaussian smearing of 0.1 eV. The PAW data and the cutoff, of 627 eV, are the defaults of the DFT code.", "The remaining notes are on the crystal's structure and ground state.", "The crystal lies 93 meV per atom above another structure of this formula, one from the Materials Project in space group P4/mmm."]}, "run_times": {"this_property": ["r²SCAN single point (4 atoms, 750 k-points, spin-polarised): 41 s on 4 vCPUs (Intel Xeon).", "NumPy and SciPy, dipolar sum over the spin density: 2 s on 4 vCPUs (Intel Xeon).", "r²SCAN single point with force-theorem magnetic anisotropy, continued from the converged state, 2 runs (4 atoms, 750 k-points, spin-polarised): 4.5 min (6,000-point k-mesh for the non-self-consistent bands) and 10 min (20,250-point k-mesh for the non-self-consistent bands) on 4 vCPUs (Intel Xeon).", "Together these used 61 vCPU-minutes."]}}